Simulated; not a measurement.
{"formula": "C13H7F6N5", "space_group": "C2/c", "property": "electric field gradients and quadrupole couplings", "method": {"name": "r²SCAN+rVV10", "program": "dft", "known_error": "In our tests on 74 crystals, 83 quadrupole couplings of various elements lay typically 10% from the measured ones, and within 25% four times in five, though small ones can be far off."}, "notes": ["The gradients are for atoms at rest. Vzz is the tensor's principal value of largest size. A coupling is the size of eQVzz/h, for the isotope's tabulated quadrupole moment Q (Stone, IAEA, INDC(NDS)-0833, 2021). A site's number counts its element's sites in the structure's order.", "Our tests had no ²H, and no ¹⁴N in a molecule. Where water or a CH₃, NH₃ or NH₄ group turns, a measured coupling is an average, and can be far smaller.", "The remaining notes are on the crystal's structure and ground state.", "In a crystal of molecules, the gap in r²SCAN+rVV10 was typically 35 to 45% narrower than by G₀W₀ in our tests."], "values": {"sites": {"C1": {"Vzz_1e21_V_per_m2": 3.96, "asymmetry": 0.03}, "C2": {"Vzz_1e21_V_per_m2": -2.43, "asymmetry": 0.06}, "C3": {"Vzz_1e21_V_per_m2": 2.29, "asymmetry": 0.38}, "C4": {"Vzz_1e21_V_per_m2": -2.86, "asymmetry": 0.09}, "C5": {"Vzz_1e21_V_per_m2": -3.93, "asymmetry": 0.01}, "C6": {"Vzz_1e21_V_per_m2": 1.6, "asymmetry": 0.65}, "C7": {"Vzz_1e21_V_per_m2": -0.98, "asymmetry": 0.58}, "H1": {"Vzz_1e21_V_per_m2": 2.87, "asymmetry": 0.03, "isotope": "2H", "quadrupole_coupling_size_MHz": 0.198, "highest_NQR_line_MHz": 0.15}, "H2": {"Vzz_1e21_V_per_m2": 2.94, "asymmetry": 0.07, "isotope": "2H", "quadrupole_coupling_size_MHz": 0.203, "highest_NQR_line_MHz": 0.156}, "H3": {"Vzz_1e21_V_per_m2": 2.99, "asymmetry": 0.06, "isotope": "2H", "quadrupole_coupling_size_MHz": 0.206, "highest_NQR_line_MHz": 0.158}, "H4": {"Vzz_1e21_V_per_m2": 2.89, "asymmetry": 0.07, "isotope": "2H", "quadrupole_coupling_size_MHz": 0.2, "highest_NQR_line_MHz": 0.153}, "N1": {"Vzz_1e21_V_per_m2": -8.69, "asymmetry": 0.09, "Vzz_axis": "along b", "isotope": "14N", "quadrupole_coupling_size_MHz": 4.3, "highest_NQR_line_MHz": 3.32}, "N2": {"Vzz_1e21_V_per_m2": -6.11, "asymmetry": 0.53, "Vzz_axis": "at 89° to its shortest bond (to N)", "isotope": "14N", "quadrupole_coupling_size_MHz": 3.02, "highest_NQR_line_MHz": 2.66}, "N3": {"Vzz_1e21_V_per_m2": -8.87, "asymmetry": 0.8, "Vzz_axis": "at 35° to its shortest bond (to C)", "isotope": "14N", "quadrupole_coupling_size_MHz": 4.39, "highest_NQR_line_MHz": 4.16}, "F1": {"Vzz_1e21_V_per_m2": 27.3, "asymmetry": 0.05}, "F2": {"Vzz_1e21_V_per_m2": 27.7, "asymmetry": 0.04}, "F3": {"Vzz_1e21_V_per_m2": 27.2, "asymmetry": 0.05}}}, "structure": {"cell": {"a": 15.351, "b": 11.4, "c": 7.772, "beta": 112.34}, "sites": [["C", "4e", 0, 0.1558, 0.25], ["C", "8f", 0.0685, 0.0267, 0.875], ["C", "8f", 0.073, 0.095, 0.3821], ["C", "8f", 0.1413, 0.2104, 0.0414], ["C", "8f", 0.1425, 0.4059, 0.6075], ["C", "8f", 0.2226, 0.2331, 0.1922], ["C", "8f", 0.2346, 0.3777, 0.7584], ["H", "4e", 0, 0.2506, 0.25], ["H", "8f", 0.0853, 0.2662, 0.955], ["H", "8f", 0.1313, 0.1389, 0.4868], ["H", "8f", 0.2464, 0.3176, 0.2548], ["N", "4e", 0, 0.9119, 0.25], ["N", "8f", 0.1398, 0.0928, 0.0097], ["N", "8f", 0.2154, 0.0372, 0.1321], ["F", "8f", 0.0698, 0.3577, 0.6413], ["F", "8f", 0.1261, 0.4788, 0.0853], ["F", "8f", 0.137, 0.3619, 0.4425]], "relaxed_in": "r²SCAN+rVV10", "starting_structure": "a measured one from the Crystallography Open Database"}, "ground_state": {"method": "r²SCAN+rVV10", "program": "dft", "energy_above_hull_meV_per_atom": 291, "magnetic_order": "none"}, "notes_on_the_results": {"notes": ["By Löwdin's projections, N1's p orbital along the axis of Vzz holds 1.60 electrons, and the two across it 1.17 each on average; N2's p orbital along the axis of Vzz holds 1.46 electrons, and the two across it 1.14 each on average; N3's p orbital along the axis of Vzz holds 1.53 electrons, and the two across it 1.12 each on average. These counts move charge from anions to cations, so they compare only between sites with like neighbours, and to about 0.03 electron. In our tests such counts followed large changes of a gradient, but not always those of about 10%.", "The remaining notes are on the crystal's structure and ground state.", "Its volume ends 7% smaller than in the measured structure from which it began. The calculation leaves out thermal and zero-point expansion."]}, "run_times": {"this_property": ["r²SCAN+rVV10 single point with electric field gradients (62 atoms, 75 k-points): 27 s on 16 vCPUs (Intel Xeon).", "r²SCAN+rVV10 single point (62 atoms, 75 k-points): 36 s on 16 vCPUs (Intel Xeon).", "Together these used 17 vCPU-minutes."]}}